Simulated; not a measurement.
{"reaction": "Rh(Me-amd)(cod) → Rh(Me-amd) + cod", "what": "Loss of cod from (1,5-cyclooctadiene)(N,N'-dimethylacetamidinato)rhodium as a neutral molecule, in the gas", "ligands": {"Me-amd": "N,N'-dimethylacetamidinato", "cod": "1,5-cyclooctadiene"}, "about": "Each species is calculated as one uncharged molecule in vacuum, in its lowest form found, whatever its form in a real solid, liquid or vapour. Molecules are chosen to fill series, and some have never been made.", "series": ["Loss of cod from Rh(cod)Z as a neutral molecule, in the gas"], "method": {"program": "The DFT code, in Gaussian basis sets, with all electrons and scalar relativity (X2C).", "structures": "Shapes, conformers and spins were searched with the learned potential OrbMol-v2. The lowest few of each spin were then relaxed in PBE0-D3(BJ), which also gave the harmonic vibrations. That used x2c-TZVPPall on C and H, and the energies' basis on other atoms.", "energies": "Single points on those structures, each with a search for lower electronic states, in x2c-TZVPPall (quadruple zeta from K on) with added diffuse functions, and with no counterpoise correction. Open shells are unrestricted, and so is a singlet where that lowers it. Each species has the spin that is lowest in ωB97M-V, which is the main method. ωB97M(2) is a double hybrid. Its second-order term can fail badly for a partly filled d shell, above all in the first row.", "CCSD(T)": "On restricted Hartree–Fock orbitals, in x2c-TZVPPall, plus MP2's change on going to x2c-QZVPPall with added diffuse functions. Hf to Hg instead have cc-pwCVTZ-PP and cc-pwCVQZ-PP, with core potentials. The valence is correlated, with any shells just under it, and the rest is frozen. It isn't extrapolated to a complete basis.", "thermal_terms": "An ideal gas at 1 bar, of rigid rotors with PBE0-D3(BJ)'s unscaled harmonic vibrations. The entropy of modes under about 100 cm⁻¹ is damped by Grimme's formula. Only one conformer counts, so entropies and free energies of floppy molecules are rough. All the methods share these terms, and the spin–orbit shift.", "charges_and_bond_orders": "Intrinsic charges and spin populations come from the DFT code's own form of intrinsic atomic orbitals, and bond orders are Wiberg–Mayer indices in similar orbitals.", "spin_orbit_coupling": "Its shift is that of self-consistent two-component PBE0, in a triple-zeta basis with spin–orbit core potentials on heavy atoms. A light degenerate radical has its first-order lowering instead, and a free F, Cl or Br atom has its hydride's shift plus that lowering (an atom's from the DFT code's built-in PBE atom)."}, "check_against_measurements": "This reaction counts as unchecked, as the check had too few cases like it. On 25 measured binding enthalpies of neutral ligands (mostly CO on transition metals, and amines and ethers on group 13), ωB97M-V is off by a mean of 13 kJ/mol (12%), and misses the marks that were set beforehand.", "check_of_the_search": "Of 139 random reactions that were searched again, with 2.5 times the effort and other random starts, 0 of 263 species and 2 of 32 saddles came out over 4 kJ/mol lower. The largest fall in a barrier was 41 kJ/mol (13%). The reaction enthalpies moved by a mean of 0.1 kJ/mol (0.04%). That leaves out 1 whose repeat hadn't ended.", "doubts": ["Some of these results are doubtful; see the notes after them."], "products_less_reactants": {"enthalpy_at_298_K_kJ_per_mol": {"ωB97M-V": 346.7, "PBE0-D3(BJ)": 371.5, "r²SCAN-D4": 402.8, "ωB97M(2)": 399.5, "CCSD(T)": 395.4}, "agreement": "The 5 values agree on its sign. They span 56 kJ/mol, or 16% of ωB97M-V's.", "its_parts_kJ_per_mol": {"ωB97M-V electronic energy": 353.3, "spin–orbit shift": -2.0, "PBE0-D3(BJ) zero-point energy": -7.6, "heating to 298 K": 3.0}, "PBE0-D3(BJ)_entropy_at_298_K_J_per_mol_K": 217, "ωB97M-V_Gibbs_energy_at_1_bar_kJ_per_mol": {"298 K": 282, "500 K": 237, "700 K": 193}, "D3(BJ)_dispersion's_part_of_PBE0's_value_kJ_per_mol": 27.5}, "the_broken_bond_in_PBE0-D3(BJ)": {"ligand": "cod", "binds": "by 4 of its 4 possible donor atoms", "distances_Å": {"Rh–C": [2.092, 2.097, 2.11, 2.115]}, "sum_of_those_bonds'_orders": 2.0, "ligand's_intrinsic_charge_e": -0.23, "ligand's_Bader_charge_e": -0.16, "electronic_energy_to_part_the_unrelaxed_fragments_kJ_per_mol": 481, "their_relaxation_afterwards_kJ_per_mol": {"the rest": -9, "the ligand": -93}}, "ceilings_on_the_rate": {"method": "A rough ceiling, as no path was searched: the equilibrium constant, times the rate at which the two products would rejoin if every collision of hard spheres 5 Å across did so, and at most kT/h. A barrier to rejoining, a change of spin or the need to line up makes the real rate lower, perhaps by powers of ten. It's the forward rate alone, in the high-pressure limit, so a small molecule at a reactor's pressure can be far slower, and a surface far faster. The rates aren't checked against measurements, and an error of 10 kJ/mol changes one 8-fold at 300 °C. The methods share their entropies, whose error can be tenfold too, and isn't in the spread.", "200 °C": {"log10_of_the_rate_per_s": {"ωB97M-V": -17.2, "PBE0-D3(BJ)": -19.9, "r²SCAN-D4": -23.4, "ωB97M(2)": -23.0, "CCSD(T)": -22.6}, "spread_across_methods_in_powers_of_ten": 6.2, "in_ωB97M-V": {"set_by": "the products' parting", "ΔH_kJ_per_mol": 345, "log10_of_the_prefactor_of_exp(−ΔH/RT)_per_s": 20.9}}, "300 °C": {"log10_of_the_rate_per_s": {"ωB97M-V": -10.5, "PBE0-D3(BJ)": -12.8, "r²SCAN-D4": -15.6, "ωB97M(2)": -15.3, "CCSD(T)": -15.0}, "spread_across_methods_in_powers_of_ten": 5.1, "in_ωB97M-V": {"set_by": "the products' parting", "ΔH_kJ_per_mol": 344, "log10_of_the_prefactor_of_exp(−ΔH/RT)_per_s": 20.8}}, "400 °C": {"log10_of_the_rate_per_s": {"ωB97M-V": -5.9, "PBE0-D3(BJ)": -7.8, "r²SCAN-D4": -10.2, "ωB97M(2)": -10.0, "CCSD(T)": -9.7}, "spread_across_methods_in_powers_of_ten": 4.4, "in_ωB97M-V": {"set_by": "the products' parting", "ΔH_kJ_per_mol": 342, "log10_of_the_prefactor_of_exp(−ΔH/RT)_per_s": 20.7}}}, "species": [{"species": "Rh(Me-amd)(cod)", "name": "(1,5-cyclooctadiene)(N,N'-dimethylacetamidinato)rhodium", "formula": "C12H21N2Rh", "spin": "singlet", "spins_tried": ["singlet", "triplet"], "starts_relaxed": {"by the learned potential": 54, "by DFT, until clearly higher": 2}, "in_PBE0-D3(BJ)": {"bonds_to_the_centre": [{"ligand": "Me-amd", "count": 1, "binds": "by 2 of its 2 possible donor atoms", "distances_Å": {"Rh–N": [2.07, 2.073]}, "sum_of_those_bonds'_orders": 0.82, "ligand's_intrinsic_charge_e": -0.37}, {"ligand": "cod", "count": 1, "binds": "by 4 of its 4 possible donor atoms", "distances_Å": {"Rh–C": [2.092, 2.097, 2.11, 2.115]}, "sum_of_those_bonds'_orders": 2.0, "ligand's_intrinsic_charge_e": -0.23}], "angles_degrees": {"N–Rh–N": [64], "N–Rh–cod": [148]}, "centre's_charge_e": {"intrinsic": 0.6, "Bader": 0.61}, "dipole_moment_D": 1.77, "highest_filled_level_eV": -5.46, "orbital_gap_eV": 5.01, "zero_point_energy_kJ_per_mol": 825.0, "entropy_at_298_K_J_per_mol_K": 537, "strongest_harmonic_infrared_bands_[cm⁻¹,km/mol]": [[1246, 104], [1575, 226], [2984, 217], [3013, 107], [3065, 106]], "atoms_Å": "Rh 0.000 0.000 0.000; C 1.023 1.890 -2.452; N 0.781 1.590 -1.072; C 0.114 2.423 -0.282; C -0.313 3.793 -0.698; N -0.165 1.865 0.889; C -1.065 2.467 1.831; H 1.596 1.077 -2.898; H 0.104 2.009 -3.043; H 1.615 2.805 -2.575; H -0.600 4.401 0.158; H 0.490 4.295 -1.238; H -1.170 3.728 -1.374; H -1.169 1.806 2.691; H -2.072 2.642 1.428; H -0.684 3.423 2.209; C 0.775 -2.397 1.584; C 1.010 -2.866 0.143; C 0.887 -1.725 -0.842; C -0.294 -1.406 -1.521; C -1.614 -2.110 -1.340; C -1.976 -2.306 0.135; C -1.428 -1.189 0.998; C -0.201 -1.255 1.668; H 0.453 -3.236 2.215; H 1.722 -2.048 2.003; H 0.310 -3.659 -0.122; H 2.006 -3.306 0.064; H 1.820 -1.387 -1.286; H -0.194 -0.872 -2.464; H -1.623 -3.069 -1.874; H -2.381 -1.492 -1.814; H -3.062 -2.345 0.240; H -1.606 -3.267 0.498; H -2.170 -0.503 1.398; H -0.074 -0.616 2.539"}}, {"species": "Rh(Me-amd)", "name": "(N,N'-dimethylacetamidinato)rhodium", "formula": "C4H9N2Rh", "spin": "singlet", "spins_tried": ["singlet", "triplet", "quintet"], "electronic_energies_of_other_low_spins_over_this_one_kJ_per_mol": {"triplet": {"ωB97M-V": 7.6, "PBE0-D3(BJ)": 5.1, "r²SCAN-D4": 5.7, "ωB97M(2)": 20.3}}, "starts_relaxed": {"by the learned potential": 58, "by DFT, until clearly higher": 3}, "in_PBE0-D3(BJ)": {"bonds_to_the_centre": [{"ligand": "Me-amd", "count": 1, "binds": "by 2 of its 2 possible donor atoms", "distances_Å": {"Rh–N": [1.996, 1.996]}, "sum_of_those_bonds'_orders": 1.33, "ligand's_intrinsic_charge_e": -0.17}], "angles_degrees": {"N–Rh–N": [65]}, "centre's_charge_e": {"intrinsic": 0.17, "Bader": 0.31}, "dipole_moment_D": 1.66, "highest_filled_level_eV": -4.61, "orbital_gap_eV": 3.5, "zero_point_energy_kJ_per_mol": 342.6, "entropy_at_298_K_J_per_mol_K": 405, "strongest_harmonic_infrared_bands_[cm⁻¹,km/mol]": [[1426, 103], [1584, 300], [2993, 186], [3061, 76], [3108, 43]], "atoms_Å": "Rh 0.000 0.000 0.000; C 0.334 -0.779 -3.052; N 0.133 -1.087 -1.669; C -0.745 -1.969 -1.219; C -1.460 -2.985 -2.043; N -0.909 -1.776 0.081; C -1.991 -2.313 0.846; H -0.405 -0.059 -3.427; H 1.324 -0.342 -3.192; H 0.279 -1.675 -3.679; H -1.697 -3.868 -1.452; H -0.855 -3.291 -2.895; H -2.398 -2.575 -2.427; H -2.903 -1.708 0.755; H -2.234 -3.336 0.542; H -1.717 -2.343 1.902"}}, {"species": "cod", "name": "1,5-cyclooctadiene", "formula": "C8H12", "smiles": "C1=C\\CC/C=C\\CC/1", "spin": "singlet"}], "notes_on_the_results": {"doubts": ["ωB97M-V's reaction energy is 49 kJ/mol below CCSD(T)'s 402 (both electronic), so the main value is unsure.", "In ωB97M-V the triplet of Rh(Me-amd) is only 8 kJ/mol higher, which is too little to be sure of its spin.", "The DFT code warned of Rh(Me-amd) in r²SCAN-D4 (unstable start), so that method's value is less sure."]}, "run_times": ["search over shapes, conformers and spins, with the learned potential OrbMol-v2, 3 runs (16 to 36 atoms): 30 to 331 s each on 4 vCPUs (AMD EPYC).", "PBE0-D3(BJ) relaxations and vibrations, in the DFT code (36 atoms): 751 s on 16 vCPUs (AMD EPYC).", "single points in four functionals, with PBE0's charges and bond orders, in the DFT code (36 atoms): 574 s on 16 vCPUs (AMD EPYC).", "PBE0-D3(BJ) relaxations and vibrations, in the DFT code, 2 runs (16 to 20 atoms): 44 to 581 s each on 8 vCPUs (AMD EPYC).", "single points in four functionals, with PBE0's charges and bond orders, in the DFT code, 3 runs (16 to 20 atoms): 51 to 336 s each on 8 vCPUs (AMD EPYC).", "PBE0 single points without and with spin–orbit coupling, in the DFT code (36 atoms): 36 s on 16 vCPUs (AMD EPYC).", "CCSD(T) in a triple-zeta basis, and MP2 in a quadruple-zeta one, in the DFT code (36 atoms): 122 s on one H200.", "PBE0 single points without and with spin–orbit coupling, in the DFT code (16 atoms): 172 s on 4 vCPUs (AMD EPYC).", "CCSD(T) in a triple-zeta basis, and MP2 in a quadruple-zeta one, in the DFT code, 2 runs (16 to 20 atoms): 257 to 336 s each on 16 vCPUs (AMD EPYC).", "PBE0 single points without and with spin–orbit coupling, in the DFT code (20 atoms): 7 s on 8 vCPUs (AMD EPYC).", "PBE0-D3(BJ) single points of the two unrelaxed fragments, in the DFT code (16 atoms): 36 s on 16 vCPUs (AMD EPYC)."]}